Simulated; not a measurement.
{"formula": "Na4HgP2", "space_group": "R-3m", "property": "phonon spectrum", "method": {"name": "harmonic phonons by finite displacements in r²SCAN+rVV10", "program": "The DFT code for the forces and phonopy 4.13 for the interpolation, with our own scripts for the force constants and sums", "known_error": "In our tests of r²SCAN on insulators without moments, the highest optical frequency at Γ, without any longitudinal shift, was typically 1.3% from the measured one (91 crystals) and the entropy at 298 K 1.2% (62), with nine in ten within about 6 and 4%, but one soft polar mode was 30% too low."}, "notes": ["The force constants are from frozen waves at 4 distinct wavevectors, on a superlattice that is at least 9 Å across.", "The LO–TO splitting is from Born charges and ε∞ found by perturbation theory with r²SCAN.", "The optical frequencies at Γ are without the shift of the longitudinal modes.", "On a superlattice under 10 Å across the displacements may be off by 5% or more, since it has few of the long waves on which they rest.", "The sums over the modes are given whether or not the crystal survives to each temperature, and leave out anharmonicity and thermal expansion.", "An instability between the calculated wavevectors could be missed, as could a weak one to a uniform strain.", "The Debye temperature is that of a Debye spectrum with the same mean frequency, and can lie far from the usual one, which rests on the sound waves.", "The dispersion's lines are in the reciprocal axes of the conventional cell, and run from Γ up to the wave that doubles the primitive cell. A point with * is interpolated, which is least sure for the lowest branches, and can make a real mode imaginary. At ζ = 0 the longitudinal modes have their shift for that direction. On a superlattice under 10 Å across, a low mode with * can be off by half or more, as one was in our test of HfVGe.", "Wavevectors q are in the reciprocal axes of the conventional cell.", "The values leave out spin–orbit coupling.", "The remaining notes are on the crystal's structure and ground state.", "Without spin–orbit coupling, a narrow gap in r²SCAN+rVV10 of a compound of Sb, Te, Hg or Tl can be too wide as well as too narrow."], "values": {"has_imaginary_modes": false, "highest_frequency_cm-1": 377, "optical_frequencies_at_gamma_cm-1": [52, 52, 74, 74, 103, 109, 160, 162, 175, 175, 185, 185, 206, 206, 211, 211, 336, 345], "highest_longitudinal_frequency_at_gamma_cm-1": 377, "frequencies_at_zone_boundary_cm-1": {"q = (0, 0, 3/2)": [30, 30, 32, 32, 65, 77, 77, 106, 110, 159, 161, 175, 175, 185, 185, 205, 205, 212, 212, 352, 373], "q = (0, 1/2, 1)": [41, 45, 64, 88, 92, 111, 125, 126, 130, 132, 145, 163, 168, 182, 192, 207, 214, 219, 226, 336, 348], "q = (1/2, 0, 1/2)": [42, 45, 48, 86, 95, 119, 121, 132, 132, 133, 144, 161, 166, 195, 202, 206, 207, 219, 221, 336, 337]}, "dispersion_cm-1": {"(ζ, 0, 0)": {"ζ = 0": [0, 0, 0, 52, 52, 74, 76, 103, 109, 160, 162, 175, 177, 185, 185, 206, 206, 211, 258, 336, 345], "ζ = 3/8*": [41, 43, 46, 88, 94, 103, 114, 128, 135, 141, 153, 164, 168, 171, 183, 210, 216, 222, 232, 336, 339], "ζ = 3/4*": [41, 44, 54, 70, 88, 93, 101, 114, 132, 146, 155, 161, 169, 171, 177, 212, 214, 220, 229, 339, 357], "ζ = 9/8*": [28, 38, 49, 56, 65, 80, 85, 109, 110, 154, 160, 170, 176, 178, 180, 207, 210, 217, 222, 346, 367], "ζ = 3/2": [41, 45, 64, 88, 92, 111, 125, 126, 130, 132, 145, 163, 168, 182, 192, 207, 214, 219, 226, 336, 348]}, "(ζ, ζ, 0)": {"ζ = 0": [0, 0, 0, 52, 52, 74, 76, 103, 109, 160, 162, 175, 177, 185, 185, 206, 206, 211, 258, 336, 345], "ζ = 1/6*": [36, 40, 44, 88, 90, 95, 99, 121, 138, 150, 154, 159, 166, 170, 176, 213, 214, 219, 243, 335, 341], "ζ = 1/4*": [43, 45, 50, 88, 93, 116, 121, 127, 132, 144, 154, 157, 170, 185, 187, 207, 214, 218, 226, 337, 337], "ζ = 1/3*": [43, 46, 58, 88, 93, 117, 120, 134, 135, 139, 157, 161, 163, 192, 198, 205, 210, 215, 217, 336, 342], "ζ = 1/2": [41, 45, 64, 88, 92, 111, 125, 126, 130, 132, 145, 163, 168, 182, 192, 207, 214, 219, 226, 336, 348]}, "(0, 0, ζ)": {"ζ = 0": [0, 0, 0, 52, 52, 74, 74, 109, 109, 160, 175, 175, 176, 185, 185, 206, 206, 211, 211, 345, 377], "ζ = 3/8*": [8, 8, 23, 50, 50, 75, 75, 108, 109, 160, 174, 175, 175, 185, 185, 206, 206, 211, 211, 346, 376], "ζ = 3/4*": [16, 16, 44, 45, 45, 76, 76, 107, 109, 160, 169, 175, 175, 185, 185, 205, 205, 212, 212, 348, 375], "ζ = 9/8*": [23, 23, 38, 38, 59, 77, 77, 106, 110, 160, 163, 175, 175, 185, 185, 205, 205, 212, 212, 351, 374], "ζ = 3/2": [30, 30, 32, 32, 65, 77, 77, 106, 110, 159, 161, 175, 175, 185, 185, 205, 205, 212, 212, 352, 373]}}, "density_of_states": {"bin_width_cm-1": 20, "percent_of_modes": [0, 2, 11, 3, 11, 6, 10, 9, 14, 5, 13, 6, 0, 0, 0, 0, 5, 4, 1]}, "mean_frequency_cm-1": 158, "mean_frequency_by_element_cm-1": {"Na": 150, "Hg": 69, "P": 218}, "debye_temperature_of_the_mean_frequency_K": 303, "widest_gap_cm-1": 76, "branch_groups": [{"branches": 19, "range_cm-1": [0, 258], "kinetic_energy_percent": {"Na": 63, "P": 22, "Hg": 15}}, {"branches": 2, "range_cm-1": [334, 377], "kinetic_energy_percent": {"P": 89}}], "zero_point_energy_meV_per_atom": 29.3, "vibrational_free_energy_meV_per_atom": {"50 K": 28, "100 K": 24, "200 K": 2, "298 K": -31, "600 K": -174, "1000 K": -423}, "vibrational_entropy_J_per_K_mol_atoms": {"50 K": 5.0, "100 K": 13.7, "200 K": 27.3, "298 K": 36.4, "600 K": 53.3, "1000 K": 65.9}, "isochoric_heat_capacity_J_per_K_mol_atoms": {"50 K": 8.4, "100 K": 16.5, "200 K": 22.0, "298 K": 23.5, "600 K": 24.6, "1000 K": 24.8}, "isochoric_specific_heat_at_298_K_J_per_g_K": 0.464, "mean_on_site_force_constant_N_per_m": {"Na": 34, "Hg": 120, "P": 102}, "rms_displacement_along_one_axis_at_298_K_Å": {"Na": 0.154, "Hg": 0.132, "P": 0.122}, "rms_displacement_along_one_axis_at_0_K_Å": {"Na": 0.075, "Hg": 0.042, "P": 0.058}, "rms_displacement_by_axis_at_298_K_Å": {"Na": {"c": 0.174, "perpendicular to c": 0.143}, "Hg": {"c": 0.109, "perpendicular to c": 0.143}, "P": {"c": 0.111, "perpendicular to c": 0.126}}}, "measured": ["The measured highest infrared-active phonon that isn't an LO mode is 350 cm⁻¹, the highest infrared-active mode, by far-infrared spectroscopy, on a powder pressed in polyethylene (Eisenmann and Somer, Zeitschrift für Naturforschung B, 1989).", "A measured frequency includes anharmonicity, which a harmonic one leaves out, and a mode that the measurement doesn't see can lie higher.", "Measured: highest zone-centre phonon 350 cm⁻¹ (powder, far-infrared absorption)."], "structure": {"cell": {"a": 4.949, "c": 25.442}, "sites": [["Na", "6c", 0, 0, 0.2066], ["Na", "6c", 0, 0, 0.4019], ["Hg", "3a", 0, 0, 0], ["P", "6c", 0, 0, 0.0937]], "relaxed_in": "r²SCAN+rVV10", "starting_structure": "a measured one from the Crystallography Open Database"}, "ground_state": {"method": "r²SCAN+rVV10", "program": "dft", "energy_above_hull_meV_per_atom": 0, "magnetic_order": "none"}, "notes_on_the_results": {"notes": ["The zone's boundary is listed only where a wave doubles the cell. The softest mode there has 56% of its kinetic energy on Na and 44% on P, and moves the atoms mostly perpendicular to c."]}, "run_times": {"this_property": ["r²SCAN+rVV10 single point (7 atoms, 200 k-points): 9 s on 4 vCPUs (AMD EPYC).", "r²SCAN+rVV10 single point, 28 runs: from 9 s (7 atoms, 200 k-points) to 18 s (14 atoms, 100 k-points) on 16 vCPUs (AMD EPYC), summing to 6.1 min.", "r²SCAN DFPT permittivity and Born charges with their ground state (7 atoms, 196 k-points, further k-points of its own for the field's response): 16 s on 16 vCPUs (AMD EPYC).", "phonopy, phonon spectrum and thermal properties from given force constants (7 atoms): 2 s on 4 vCPUs (Intel Xeon).", "phonopy, phonon density of states from given force constants (7 atoms): 1 s on 4 vCPUs (Intel Xeon).", "phonopy, phonon dispersion from given force constants (7 atoms): 2 s on 4 vCPUs (Intel Xeon).", "Together these used 1.7 vCPU-hours."]}}